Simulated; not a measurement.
{"formula": "Fe2In2O7", "space_group": "Fd-3m", "property": "phonon spectrum", "method": {"name": "harmonic phonons by finite displacements in r²SCAN+U", "program": "The DFT code for the forces and phonopy 4.13 for the interpolation, with our own scripts for the force constants and sums", "known_error": "In our tests on crystals that r²SCAN makes magnetic metals, the highest optical frequency at Γ, without any longitudinal shift, was typically 4% from the measured one and at worst 19% (12 crystals), but it gave a stable ferromagnet (hcp Co) a large imaginary mode in two programs."}, "notes": ["The force constants are from frozen waves at 3 distinct wavevectors, on a superlattice that is at least 13 Å across. The softest waves were calculated again with more k-points.", "The electrons are smeared by 0.15 eV, which weakens any anomaly that comes from the Fermi surface.", "The sums over the modes are given whether or not the crystal survives to each temperature, and leave out anharmonicity, thermal expansion, the electrons' part and the spins' part.", "The k-points can move a metal's low modes far: in our tests a denser mesh raised one by half in one metal, and made a large imaginary one real in another.", "An instability that the Fermi surface causes between the calculated wavevectors could be missed, as could a weak one to a uniform strain.", "The Debye temperature is that of a Debye spectrum with the same mean frequency, and can lie far from the usual one, which rests on the sound waves.", "The dispersion's lines are in the reciprocal axes of the conventional cell, and run from Γ up to the wave that doubles the primitive cell. A point with * is interpolated, which is least sure for the lowest branches, and can make a real mode imaginary.", "The remaining notes are on the crystal's structure and ground state.", "r²SCAN+U can choose the wrong magnetic order, or give one to a crystal that really has none."], "caution": "Some of these results are doubtful; see the notes after them.", "values": {"has_imaginary_modes": null, "highest_frequency_cm-1": 658, "optical_frequencies_at_gamma_cm-1": [53, 53, 53, 68, 68, 68, 98, 98, 123, 123, 123, 130, 130, 130, 143, 143, 143, 203, 203, 203, 222, 222, 228, 228, 228, 261, 261, 261, 263, 263, 273, 312, 312, 312, 350, 377, 377, 377, 391, 391, 391, 393, 393, 393, 394, 431, 431, 454, 490, 490, 490, 512, 512, 512, 530, 530, 530, 560, 560, 560, 657, 657, 657], "frequencies_at_zone_boundary_cm-1": {"X": [9, 9, 74, 74, 76, 76, 88, 88, 115, 115, 121, 121, 135, 135, 147, 147, 174, 174, 187, 187, 195, 195, 210, 210, 236, 236, 246, 246, 255, 255, 284, 284, 297, 297, 310, 310, 336, 336, 340, 340, 355, 355, 363, 363, 375, 375, 442, 442, 446, 446, 480, 480, 526, 526, 528, 528, 528, 528, 533, 533, 552, 552, 629, 629, 634, 634], "L": [62, 62, 68, 82, 82, 91, 91, 107, 107, 107, 107, 114, 114, 118, 124, 159, 159, 160, 160, 164, 196, 200, 211, 232, 232, 245, 245, 245, 264, 267, 274, 281, 281, 306, 306, 312, 338, 341, 353, 353, 356, 356, 376, 376, 390, 390, 405, 425, 455, 455, 458, 489, 489, 515, 524, 524, 528, 528, 532, 541, 594, 594, 613, 613, 614, 656]}, "dispersion_cm-1": {"(ζ, 0, 0)": {"ζ = 0": [0, 0, 0, 53, 53, 53, 68, 68, 68, 98, 98, 123, 123, 123, 130, 130, 130, 143, 143, 143, 203, 203, 203, 222, 222, 228, 228, 228, 261, 261, 261, 263, 263, 273, 312, 312, 312, 350, 377, 377, 377, 391, 391, 391, 393, 393, 393, 394, 431, 431, 454, 490, 490, 490, 512, 512, 512, 530, 530, 530, 560, 560, 560, 657, 657, 657], "ζ = 1/2*": [36, 36, 67, 67, 75, 75, 76, 95, 97, 99, 122, 122, 129, 132, 132, 139, 158, 160, 161, 161, 205, 210, 210, 213, 220, 240, 240, 241, 243, 250, 260, 260, 284, 308, 313, 313, 325, 338, 356, 360, 360, 366, 375, 375, 405, 407, 412, 426, 426, 440, 463, 482, 482, 515, 519, 525, 525, 531, 531, 540, 559, 581, 581, 620, 656, 656], "ζ = 1": [9, 9, 74, 74, 76, 76, 88, 88, 115, 115, 121, 121, 135, 135, 147, 147, 174, 174, 187, 187, 195, 195, 210, 210, 236, 236, 246, 246, 255, 255, 284, 284, 297, 297, 310, 310, 336, 336, 340, 340, 355, 355, 363, 363, 375, 375, 442, 442, 446, 446, 480, 480, 526, 526, 528, 528, 528, 528, 533, 533, 552, 552, 629, 629, 634, 634]}, "(ζ, ζ, 0)": {"ζ = 0": [0, 0, 0, 53, 53, 53, 68, 68, 68, 98, 98, 123, 123, 123, 130, 130, 130, 143, 143, 143, 203, 203, 203, 222, 222, 228, 228, 228, 261, 261, 261, 263, 263, 273, 312, 312, 312, 350, 377, 377, 377, 391, 391, 391, 393, 393, 393, 394, 431, 431, 454, 490, 490, 490, 512, 512, 512, 530, 530, 530, 560, 560, 560, 657, 657, 657], "ζ = 1/2*": [61, 62, 72, 76, 83, 85, 93, 100, 104, 106, 112, 114, 130, 131, 142, 147, 158, 166, 171, 175, 182, 187, 195, 220, 225, 241, 248, 249, 271, 280, 282, 284, 284, 286, 303, 310, 313, 339, 341, 353, 364, 365, 374, 384, 384, 392, 414, 434, 449, 458, 471, 490, 501, 501, 518, 525, 526, 534, 534, 538, 546, 583, 615, 616, 642, 654], "ζ = 1": [9, 9, 74, 74, 76, 76, 88, 88, 115, 115, 121, 121, 135, 135, 147, 147, 174, 174, 187, 187, 195, 195, 210, 210, 236, 236, 246, 246, 255, 255, 284, 284, 297, 297, 310, 310, 336, 336, 340, 340, 355, 355, 363, 363, 375, 375, 442, 442, 446, 446, 480, 480, 526, 526, 528, 528, 528, 528, 533, 533, 552, 552, 629, 629, 634, 634]}, "(ζ, ζ, ζ)": {"ζ = 0": [0, 0, 0, 53, 53, 53, 68, 68, 68, 98, 98, 123, 123, 123, 130, 130, 130, 143, 143, 143, 203, 203, 203, 222, 222, 228, 228, 228, 261, 261, 261, 263, 263, 273, 312, 312, 312, 350, 377, 377, 377, 391, 391, 391, 393, 393, 393, 394, 431, 431, 454, 490, 490, 490, 512, 512, 512, 530, 530, 530, 560, 560, 560, 657, 657, 657], "ζ = 1/4*": [45, 45, 68, 68, 68, 84, 84, 86, 105, 105, 117, 117, 127, 130, 130, 134, 136, 136, 138, 172, 197, 197, 218, 218, 218, 229, 246, 246, 258, 266, 266, 275, 275, 279, 293, 327, 327, 332, 359, 360, 372, 372, 384, 384, 398, 411, 413, 413, 431, 431, 458, 485, 485, 503, 521, 521, 530, 530, 530, 535, 563, 563, 585, 645, 645, 656], "ζ = 1/2": [62, 62, 68, 82, 82, 91, 91, 107, 107, 107, 107, 114, 114, 118, 124, 159, 159, 160, 160, 164, 196, 200, 211, 232, 232, 245, 245, 245, 264, 267, 274, 281, 281, 306, 306, 312, 338, 341, 353, 353, 356, 356, 376, 376, 390, 390, 405, 425, 455, 455, 458, 489, 489, 515, 524, 524, 528, 528, 532, 541, 594, 594, 613, 613, 614, 656]}}, "density_of_states": {"bin_width_cm-1": 40, "percent_of_modes": [0, 7, 10, 9, 7, 7, 8, 7, 7, 8, 3, 4, 5, 10, 2, 3, 2]}, "mean_frequency_cm-1": 310, "mean_frequency_by_element_cm-1": {"Fe": 283, "In": 135, "O": 368}, "debye_temperature_of_the_mean_frequency_K": 595, "widest_gap_cm-1": 0, "zero_point_energy_meV_per_atom": 57.6, "vibrational_free_energy_meV_per_atom": {"50 K": 57, "100 K": 55, "200 K": 44, "298 K": 25, "600 K": -72, "1000 K": -257}, "vibrational_entropy_J_per_K_mol_atoms": {"50 K": 1.9, "100 K": 6.2, "200 K": 15.1, "298 K": 22.5, "600 K": 38.0, "1000 K": 50.3}, "isochoric_heat_capacity_J_per_K_mol_atoms": {"50 K": 3.9, "100 K": 9.2, "200 K": 16.6, "298 K": 20.2, "600 K": 23.5, "1000 K": 24.4}, "isochoric_specific_heat_at_298_K_J_per_g_K": 0.49, "mean_on_site_force_constant_N_per_m": {"Fe": 308, "In": 175, "O": 154}, "rms_displacement_along_one_axis_at_298_K_Å": null, "rms_displacement_along_one_axis_at_0_K_Å": null}, "structure": {"origin_choice": 2, "cell": {"a": 9.836}, "sites": [["Fe", "16c", 0, 0, 0], ["In", "16d", 0.5, 0.5, 0.5], ["O", "8b", 0.375, 0.375, 0.375], ["O", "48f", 0.3338, 0.125, 0.125]], "relaxed_in": "r²SCAN+U (U = 2.5 eV on Fe)", "starting_structure": "a guess, made by putting other elements into another crystal's structure, and relaxing or resizing it with learned potentials"}, "ground_state": {"method": "r²SCAN+U", "program": "dft", "energy_above_hull_meV_per_atom": 113, "magnetic_order": "ferromagnetic", "kind_of_order_is_decided_in_this_method": false}, "notes_on_the_results": {"notes": ["The mode of 9 cm⁻¹ at X is within the calculation's noise of zero, and so might be imaginary.", "The zone's boundary is listed only where a wave doubles the cell. The softest mode there has 68% of its kinetic energy on O, 21% on Fe and 11% on In. O moves furthest.", "The spectrum has no gap wider than 6 cm⁻¹.", "A mode at Γ or on the zone's boundary is too soft, beside the calculation's noise, to be sure of its frequency or that it's real, so the displacements are unsettled and may be far off, and the sums at 50 to 200 K are less sure than the rest.", "It's calculated as a metal, without LO–TO splitting, so if the real crystal has a gap, the top of each band of modes may be too low.", "The forces are those of its calculated ferromagnetic order at 0 K.", "The remaining notes are on the crystal's structure and ground state.", "The magnetic order is undecided, since the lowest states are too close to rank with confidence.", "The Fe ions lie on a symmetry axis and, by a rough count from the net moment, may have their d level partly filled, and no run started from a Jahn–Teller distortion that alternates from ion to ion. So r²SCAN+U could have missed a gap that needs such a distortion, or an order of the orbitals or charges.", "The crystal comes out as a metal with its U, which suits insulators: a U favours moments, and an order of charges or orbitals that would open a gap can be missed."]}, "run_times": {"this_property": ["r²SCAN+U single point (22 atoms, 6×6×6 k-mesh, spin-polarised): 54 s on 4 vCPUs (Intel Xeon).", "r²SCAN+U single point, 25 runs (spin-polarised): from 18 s (22 atoms, 8×8×8 k-mesh) to 8.0 min (44 atoms, 256 k-points) on 16 vCPUs, summing to 75 min.", "phonopy, phonon spectrum and thermal properties from given force constants (22 atoms): 3 s on 4 vCPUs (AMD EPYC).", "phonopy, phonon density of states from given force constants (22 atoms): 3 s on 4 vCPUs (AMD EPYC).", "phonopy, phonon dispersion from given force constants (22 atoms): 2 s on 4 vCPUs (AMD EPYC).", "Together these used 20 vCPU-hours."]}}